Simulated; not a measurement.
{"title": "Diffusion of Pd through ScAl, by Al vacancies", "series": ["Guests in ScAl, on the Al site", "Pd in intermetallic compounds, on a host atom's site"], "method": "Plane-wave PAW DFT in our DFT code, in a neutral periodic cell of the ideal crystal, of fixed size, at 0 K, with no zero-point energy or spin–orbit coupling. The learned potential PET-OMat-S 1.0 proposed starting structures, and gives none of the values. r²SCAN relaxed them with quicker settings: a 2×2×2 k-mesh, a smearing of 0.2 eV, coarser grids, larger cores for a host's late metals, and plane waves that fade out around 390 eV. r²SCAN's energies are single points at those structures, on a 5×5×5 mesh (interpolated from a coarser one) with that cutoff at 390 eV and a search for lower electronic and magnetic states, and are extrapolated from a smearing of 0.1 eV to none. PBEsol, RPBE and optB86b-vdW gave single points on the coarse mesh, with spin only where r²SCAN has moments and with those structures stretched to each one's own lattice, and take r²SCAN's correction for the mesh.", "search": "The potential found 10 forms and tried 47 paths between them. r²SCAN then made 15 relaxations, screened the saddles that could matter by single points, and made 7 climbing-image elastic bands, from bent starts. No saddle's vibrations were calculated. The search allows one vacancy, within 6.1 Å of the guest, and at most one host atom on a wrong site, so it leaves out clusters of vacancies. This is diffusion through the perfect lattice, while in a real film grain boundaries are often much faster.", "definitions": "The migration barrier is the highest saddle of the lowest path found on which the guest can travel without end, over the defect's lowest form. The pair has to travel as a whole, so the vacancy must also get round the guest, or leave it and come back. A binding energy is positive where the two attract. The activation energies are the highest saddle over the lone guest on its site, with and without the cost of making the vacancy, and hold at low temperature while few guests are paired. But where a vacancy costs less than the binding energy, most guests on these sites are paired in equilibrium, so the one with equilibrium vacancies counts from the pair, and equals the migration barrier. Clusters aren't allowed for. A guest that prefers another sort of site has to pay that difference too. A removed host atom goes to a reservoir at either of two limits. Each is where the host meets that pure element (hexagonal close-packed Sc; face-centred cubic Al) or, if that comes first, where the other element's vacancies cost nothing. Each method has its own limits, which are named as in r²SCAN. These are outer bounds, which ignore antisites, the host's other compounds and any that the guest would form. A relaxation volume is by how much the defect would swell a free crystal, and directions are on the conventional cell's three axes.", "known_errors": "Against measurements, the main method's activation energies with equilibrium vacancies, taken at a pure element's chemical potential or midway between the two and not at these records' narrower limits, were 51% off on average (2.25 eV, and at worst 101% too high, for Mo in MoSi₂) for 10 cases in TiC, ZrC, NbC, NiAl, MoSi₂, TiSi₂, CoSi₂ and TiN, and 9 were too high. That misses our mark for the values. The other functionals erred alike. The cell's size and the search's limits explain a part. The rest, which wasn't tested, is probably that real samples are off stoichiometry, and diffuse by clusters of defects or along boundaries. So diffusion in a real film may be many decades faster. The barrier wasn't checked apart from the other terms. In tests, a final mesh 1.6 times as dense moved 9 barriers by 0.01 eV on average (0.4% of their size, and 0.03 eV at most), and 21 vacancies' formation energies by 0.03 eV on average (1.4% of their size, and 0.13 eV at most). Cells of twice the size moved 14 barriers by 0.09 eV on average (3.0% of their size, and 0.39 eV at most), and 12 vacancies' formation energies by 0.07 eV on average (2.3% of their size, and 0.29 eV at most). VASP in our DFT code's place moved 7 barriers by 0.01 eV on average (0.3% of their size, and 0.02 eV at most), and 4 vacancies' formation energies by 0.01 eV on average (0.3% of their size, and 0.02 eV at most). The search can miss a lower path or form. Of 53 routes that a test searched again, twice as hard and with other potentials, 4 ended with a saddle or a resting form over 0.1 eV lower, and 2 with one that much higher, by up to 23% of the barrier. Binding energies are less sure in proportion. The denser mesh moved 7 of them by 0.03 eV on average (9% of their size, and 0.06 eV at most), and the larger cells moved 10 by 0.04 eV (10%, and 0.14 eV at most).", "doubts": ["Some of these results are doubtful; see the notes after them."], "host": {"name": "ScAl", "structure": "CsCl type", "space_group": "Pm-3m (221)", "r²SCAN lattice constants, Å": [3.371, 3.371, 3.371], "r²SCAN bulk modulus, GPa": 81, "supercell": "108 sites, at least 14.3 Å from their images", "formation energy, eV per atom": {"r²SCAN": -0.49, "PBEsol": -0.47, "RPBE": -0.43, "optB86b-vdW": -0.48}, "r²SCAN mean Bader charges, e": {"Sc": 1.28, "Al": -1.28}, "r²SCAN chemical potentials, in eV from the pure elements'": {"Sc-rich": {"Sc": 0.0, "Al": -0.98}, "Al-rich": {"Sc": -0.98, "Al": 0.0}}}, "values": {"migration barrier, eV": {"r²SCAN": 2.81, "PBEsol": 2.67, "RPBE": 2.45, "optB86b-vdW": 2.54}, "vacancy's formation energy, eV": {"against pure Al": {"r²SCAN": 1.44, "PBEsol": 1.51, "RPBE": 1.24, "optB86b-vdW": 1.44}, "Sc-rich": {"r²SCAN": 0.45, "PBEsol": 0.58, "RPBE": 0.38, "optB86b-vdW": 0.49}, "Al-rich": {"r²SCAN": 1.44, "PBEsol": 1.51, "RPBE": 1.24, "optB86b-vdW": 1.44}}, "activation energy with equilibrium vacancies, eV": {"Sc-rich": {"r²SCAN": 3.03, "PBEsol": 3.01, "RPBE": 2.66, "optB86b-vdW": 2.83}, "Al-rich": {"r²SCAN": 4.01, "PBEsol": 3.94, "RPBE": 3.52, "optB86b-vdW": 3.78}}, "binding energy of the lowest pair, eV": {"r²SCAN": 0.23, "PBEsol": 0.25, "RPBE": 0.17, "optB86b-vdW": 0.21}, "activation energy at a fixed concentration of vacancies, eV": {"r²SCAN": 2.58, "PBEsol": 2.43, "RPBE": 2.28, "optB86b-vdW": 2.33}, "r²SCAN binding energy of a pair 5.84 Å apart, partly with the quicker settings, eV": 0.04, "the path's highest hop that moves the guest": {"in which": "the guest moves 3.7 Å", "its top over the lowest pair, eV": {"r²SCAN": 2.43, "PBEsol": 2.41, "RPBE": 2.17, "optB86b-vdW": 2.28}}, "directions": "That barrier is for travel in all three dimensions.", "agreement": "r²SCAN, PBEsol, RPBE and optB86b-vdW put the migration barrier from 2.45 to 2.81 eV, a spread of 13% of r²SCAN's value."}, "rates": {"about": "Each is log₁₀ of a rate in s⁻¹, as ν exp(−E/kT) with that functional's energy. ν is 6.6 THz, the frequency in a sine-shaped well of the limiting hop's r²SCAN height, length and mass. That leaves out the entropy and the number of equivalent hops, which can add two or more decades, and an error of 0.1 eV is 0.75 decades at 400 °C.", "one pair's passages over the highest saddle": {"100 °C": {"r²SCAN": -25.1, "PBEsol": -23.3, "RPBE": -20.3, "optB86b-vdW": -21.5}, "400 °C": {"r²SCAN": -8.2, "PBEsol": -7.2, "RPBE": -5.6, "optB86b-vdW": -6.2}, "800 °C": {"r²SCAN": -0.4, "PBEsol": 0.3, "RPBE": 1.3, "optB86b-vdW": 0.9}}}, "the lowest form, in r²SCAN": {"form": "The guest is on a site of Al, 0.16 Å from its centre. Empty site: Al (3.5 Å from the guest).", "guest's nearest atoms' distances, Å": {"Sc": [2.8, 2.8, 2.8, 2.8, 2.96, 2.97, 2.97, 2.97], "Al": [3.14, 3.39, 3.39, 3.4, 3.4]}, "guest's Bader charge, e": -2.08, "guest's Bader volume, Å³": 29.6, "guest's moment, μB": 0.0, "relaxation volume, Å³": -5.4, "atoms around the guest (x y z from it, Å)": "Sc -1.67 1.49 1.68; Sc -1.67 1.49 -1.68; Sc 1.68 1.49 1.68; Sc 1.68 1.49 -1.68; Sc -1.61 -1.89 1.62; Sc -1.61 -1.89 -1.62; Sc 1.62 -1.89 1.62; Sc 1.62 -1.89 -1.62; Al 0.00 3.14 0.00; Al -3.38 -0.19 0.00; Al 0.00 -0.19 3.38; Al 0.00 -0.19 -3.39; Al 3.39 -0.19 0.00"}, "the highest saddle, in r²SCAN": {"on a hop in which": "an atom of Al moves 3.39 Å", "that atom's nearest atoms' distances, Å": {"Sc": [2.65, 2.65, 2.65, 2.65]}, "guest's nearest atoms' distances, Å": {"Sc": [2.74, 2.75, 2.81, 2.82, 2.96, 2.96, 3.07, 3.08], "Al": [3.02, 3.28, 3.44, 3.45, 3.45]}, "guest's Bader charge, e": -1.98, "guest's Bader volume, Å³": 28.6, "guest's moment, μB": 0.0, "relaxation volume, Å³": 7.5, "atoms around the guest (x y z from it, Å)": "Sc -1.67 1.65 -1.41; Sc -1.67 -1.66 -1.41; Sc 1.72 1.73 -1.41; Sc 1.72 -1.74 -1.40; Sc -1.45 1.60 2.02; Sc -1.45 -1.61 2.02; Al 0.07 0.00 -3.02; Sc 1.76 1.79 1.77; Sc 1.76 -1.80 1.78; Al -3.26 0.00 0.40; Al -0.05 3.43 0.24; Al 3.44 -0.01 0.20; Al -0.05 -3.44 0.25"}, "path": {"about": "Energies here are r²SCAN's with the quicker settings, over form A, which is the lowest with the final ones. These hops can be repeated without end, and each round advances the guest by 1.95 Å along [1 -1 1] on average.", "forms": {"A": {"energy, eV": 0.0, "form": "The guest is on a site of Al, 0.16 Å from its centre. Empty site: Al (3.5 Å from the guest)."}, "B": {"energy, eV": 0.22, "form": "The guest is on a site of Al, 0.13 Å from its centre. Empty site: Al (4.9 Å from the guest)."}}, "hops": [{"from": "A", "to": "B", "in which": "an atom of Al moves 3.39 Å", "top, eV": 2.77}, {"from": "B", "to": "A", "in which": "an atom of Al moves 3.39 Å", "top, eV": 2.77}, {"from": "A", "to": "A", "in which": "the guest moves 3.7 Å", "top, eV": 2.4}]}, "notes_on_the_results": {"doubts": ["With the highest saddle the whole cell distorts (its far half by 0.10 Å), so that energy may depend much on the cell's size.", "A host atom's hop limits the path, and atoms can take wrong sites well under its top. Cycles with two host atoms on wrong sites weren't tried, so the barrier is an upper bound."]}, "run_times": ["r²SCAN relaxation of the perfect supercell, in our DFT code (108 atoms): 83 s on 16 vCPUs (AMD EPYC).", "r²SCAN single points at the full cutoff, on the fine mesh with a search for lower electronic states, and on the coarse mesh, in our DFT code, 6 runs (107 to 108 atoms): 26 to 43 s each on one H100.", "single points in PBEsol, RPBE, optB86b-vdW, in our DFT code, 4 runs (107 to 108 atoms): 10 to 19 s each on one H100.", "relaxations of a reference crystal or molecule in each functional, in our DFT code, 8 runs (1 to 2 atoms): 5 to 22 s each on 8 vCPUs (AMD EPYC, Intel Xeon).", "a search for forms and paths with the learned potential PET-OMat-S 1.0, which only proposes structures (107 atoms): 538 s on 8 vCPUs (AMD EPYC).", "a stretch of the search for the lowest path, which is many r²SCAN relaxations and elastic bands, in our DFT code (107 atoms): 229 s on one H100.", "a search for single sites' forms with the learned potential PET-OMat-S 1.0, which only proposes structures, 2 runs (107 to 108 atoms): 52 to 127 s each on 4 vCPUs (AMD EPYC, Intel Xeon).", "r²SCAN relaxations of one site, in our DFT code, 2 runs (107 to 108 atoms): 117 to 279 s each on 8 vCPUs (AMD EPYC, AMD EPYC 9755)."]}